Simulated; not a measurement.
{"formula": "GaMo4S8", "space_group": "F-43m", "property": "the gap and the moments in a hybrid functional", "method": {"name": "a hybrid functional, starting from the crystal as relaxed in r²SCAN", "program": "dft", "settings": {"hybrid": "B3LYP"}, "run_in": "B3LYP", "as_run": ["The DFT code calculated the crystal as relaxed in r²SCAN, with no atom moved and in its magnetic order, in B3LYP, which has 20% exact exchange at every range, with parameters fitted to molecules."], "in_general": "Bands and any moments are made self-consistent in the hybrid from the ground state's magnetic order, with atoms held and without spin–orbit coupling. The less a crystal screens, the more exact exchange it needs. In our tests against 125 nonmagnetic solids' measured gaps, HSE06 was mostly nearer where PBE0 gave under 5 eV, which averaged 0.5 too wide. PBE0 was nearer above. Beyond 6.5 eV both fell short. The DFT code gives the levels and the moments, and our own scripts find the band edges among them."}, "notes": ["The DFT code calculated the crystal as relaxed in r²SCAN, with no atom moved and in its magnetic order, in B3LYP, which has 20% exact exchange at every range, with parameters fitted to molecules."], "structure": {"cell": {"a": 9.79}, "sites": [["Ga", "4a", 0, 0, 0], ["Mo", "16e", 0.3984, 0.3984, 0.3984], ["S", "16e", 0.135, 0.135, 0.135], ["S", "16e", 0.6331, 0.6331, 0.6331]], "relaxed_in": "r²SCAN", "starting_structure": "a measured one from the Crystallography Open Database"}, "values": {"band_gap_by_B3LYP_in_eV": 1.27}, "notes_on_the_results": {"notes": ["Band gap (B3LYP): 1.27 eV, indirect, from X to W. Both edges belong to the minority spin. The least direct gap within one spin is 1.29 eV, at X. r²SCAN's own gap is 0.21 eV, from X to Γ, and its least direct gap within one spin is 0.26 eV.", "Moments in B3LYP: Mo 0.18 (0.17 before) μB, with a net moment of 1.00 μB per formula unit."]}, "run_times": {"this_calculation": ["B3LYP single point (13 atoms, 3×3×3 k-mesh, spin-polarised): 30 s on 16 vCPUs (Intel Xeon).", "B3LYP single point with band energies, 2 runs (13 atoms, 3×3×3 k-mesh, spin-polarised): 1.9 min (bands at 5 k-points) and 1.9 min (bands at 7 k-points) on 16 vCPUs.", "Together these used 69 vCPU-minutes."]}}